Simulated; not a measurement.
{"formula": "SrLaSbTe", "space_group": "R3m", "property": "point defect", "of": {"defect": "Sb on Te's site"}, "method": {"name": "DD-RSH-CAM supercell at one k-point, with the atoms held where r²SCAN+rVV10 left them after a search in PBEsol, and corrected for its size", "program": "VASP 6.6.1, with our DFT code for the band gap and the permittivities, and pydefect 0.10.1 for the correction"}, "notes": ["Charges from +1 to −1 were calculated, in a supercell of 48 atoms whose images lie 12.4 Å apart. There, at one mean-value k-point, away from Γ, VASP relaxed eight defect structures with PBEsol, and then, with r²SCAN+rVV10, the best at each charge that the defect held. A relaxation stops, often at its first step in the second functional, once it is predicted to gain under 4 meV more in the first or 8 meV in the second, and that gain is counted. One that runs out of steps may have up to 50 meV left. The size correction (after Kumagai and Oba) uses a static permittivity of 14.7 to 19.0 by axis.", "Only the nearest neighbours are listed, so longer bonds may be left out.", "A shallow level's depth isn't the hybrid's own, since the model takes its mass and permittivity from the study in r²SCAN.", "The remaining notes are on the crystal's structure and ground state.", "Without spin–orbit coupling, a narrow gap in r²SCAN+rVV10 of a compound of Sb, Te, Hg or Tl can be too wide as well as too narrow.", "With spin–orbit coupling a gap in r²SCAN+rVV10 is usually too narrow, so it needn't be nearer the real one than the gap without."], "caution": "Some of these results are doubtful; see the notes after them.", "values": {"host_band_gap_eV": 0.93, "stable_charges": [0, -1], "transition_levels": [{"charges": "0/-1", "above_valence_band_eV": 0.03, "below_conduction_band_eV": 0.9, "kind": "shallow acceptor"}]}, "structure": {"cell": {"a": 4.674, "c": 22.954}, "sites": [["Sr", "3a", 0, 0, 0], ["La", "3a", 0, 0, 0.4928], ["Sb", "3a", 0, 0, 0.7514], ["Te", "3a", 0, 0, 0.2448]], "relaxed_in": "r²SCAN+rVV10", "starting_structure": "a calculated one from the Alexandria database"}, "ground_state": {"method": "r²SCAN+rVV10", "program": "our DFT code", "energy_above_hull_meV_per_atom": 66, "magnetic_order": "none"}, "notes_on_the_results": {"notes": ["VASP then ran DD-RSH-CAM on two of the defect's structures and on the perfect cell, with the atoms held. Those are the states that were stable in r²SCAN or might become so, and the hybrid hasn't tested any other charge. The valence-band top is the perfect cell's highest level, moved by r²SCAN's step from its k-point to the true top, and the gap of 0.9 eV is DD-RSH-CAM's by our DFT code. These values leave out spin–orbit coupling, which narrows the ground state's gap by 0.20 eV. DD-RSH-CAM's share of exact exchange falls from 100% at short range to 11% at long range, which is the inverse of the crystal's electronic permittivity, and is half way between at 0.4 Å.", "As the Fermi level rises through the gap, the defect's charge goes from 0 to −1. (0/−1) is shallow: no deeper state of its hole was found, and a hydrogen-like model with a calculated band mass of 0.58 free-electron masses binds it by roughly 0.026 eV. No positive state was found to be stable in the gap.", "Counting from the valence-band top, the study from r²SCAN+rVV10's energies, in HSE06's gap of 0.9 eV, has (0/−1) shallow, about 0.026 eV from the valence-band top by a hydrogen-like model.", "At a charge of −1, it has 3 La at 3.24 Å and 3 Sr at 3.34 Å, where Te had 3 La at 3.34 Å and 3 Sr at 3.38 Å.", "In DD-RSH-CAM some of the charge is in a band at a charge of 0, so that state is left out.", "Much of the conduction-band bottom lies on La, whose 4f levels r²SCAN+rVV10 misplaces, so the defect's levels are less sure than usual.", "These further numbers aren't settled. A state at a charge of 0 isn't counted, since some of the charge is in a band. If it is counted, then by DD-RSH-CAM's own states, at 0 and −1, (0/−1) lies 0.14 eV above the valence-band top. The energy of so spread a hole depends on the cell. At its one k-point, the perfect crystal's highest filled level lies 0.19 eV below the valence-band top, and the hole gains up to 0.17 eV by exchange with itself."], "on_the_method": {"known_error": "This sort of defect wasn't checked systematically, but donors' levels deeper than 0.1 eV were 0.4 eV from measured ones on average, and anion vacancies' 0.2 eV."}}, "run_times": {"this_property": ["Our DFT code, r²SCAN DFPT permittivity and Born charges with their ground state (4 atoms, 196 k-points, further k-points of its own for the field's response): 37 s on 4 vCPUs (AMD EPYC).", "Our DFT code, RPA@r²SCAN dielectric matrix at one q-point with its ground state (4 atoms, 4 k-points, 1,299 empty bands, 150 eV screening cutoff): 7 s on 16 vCPUs (Intel Xeon).", "Our DFT code, DD-RSH-CAM single point (4 atoms, 108 k-points): 59 s on 16 vCPUs (Intel Xeon).", "Our DFT code, r²SCAN single point, 2 runs (4 atoms): 5 s (64 k-points) and 9 s (256 k-points) on 4 vCPUs (AMD EPYC).", "Our DFT code, r²SCAN single point with band energies, 3 runs (4 atoms): from 6 s (108 k-points, bands at 4 k-points) to 13 s (196 k-points, bands at 98 k-points) on 4 vCPUs (AMD EPYC), summing to 27 s.", "Our DFT code, HSE06 single point (4 atoms, 108 k-points): 15 s on 16 vCPUs (AMD EPYC).", "Our DFT code, r²SCAN DFPT Γ-point phonons, permittivity and Born charges with their ground state (4 atoms, 196 k-points, further k-points of its own for the field's response): 38 s on 16 vCPUs (AMD EPYC).", "pydefect, finite-size charge corrections, 8 runs: 2 to 3 s each on 4 vCPUs, summing to 22 s.", "Its runs, timed or not, include those on the perfect crystal, and the semilocal search for the defect's structures."]}}